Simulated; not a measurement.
{"formula": "As8Te9", "space_group": "R-3m", "property": "Seebeck coefficient against doping and temperature", "of": {"carriers": "holes"}, "method": {"name": "Boltzmann equation at a constant relaxation time, on r²SCAN's bands with spin–orbit coupling and without rVV10", "program": "The DFT code and BoltzTraP2 26.3.1", "known_error": "In our tests on six undoped semimetals at 300 K, it had the wrong sign in four, and missed the measured coefficients by 9 to 177 μV/K. In later tests with the DFT code on ScAs and WSi₂, whose bands overlap by over 1 eV, it had the right signs, and missed their small coefficients by up to 7 μV/K. In our tests on 18 doped crystals with gaps under 1 eV in r²SCAN, it missed 76 measured coefficients by 24 μV/K in the median, and nine in ten by under 100. Our checks add no k-points between the lines that a note describes, so a value can occasionally be off by several times what they show, above all where many bands cross near an edge, as in a supercell."}, "notes": ["Each mass is that of one parabolic band with as many holes and the same conductivity or Seebeck coefficient. Those are of the holes alone, and count the undoped crystal's own among them.", "The values without an axis are for grains of all orientations side by side.", "While one sign of carrier conducts, the coefficient depends on how the relaxation time changes with energy, and not on its length. The second set of values has scattering in proportion to the density of states, which in doped crystals missed measurements by more, nearly always falling short, and sometimes had the wrong sign. Among undoped semimetals it had the measured sign in CoSi, NbP, NbAs, TaAs and ScAs, but on r²SCAN's bands not in Fe₂VAl.", "The highest power factor is sought among the dopings of 10¹⁷ to 10²¹ per cm³ that give the coefficient the carriers' own sign, and leave the Fermi level within 0.5 eV of the overlap.", "Doping only moves the Fermi level in the static crystal's bands, which is crude at 10²¹ per cm³. Phonon drag and polarons are left out, and whether the crystal can be so doped or so heated isn't calculated."], "caution": "Some of these results are doubtful; see the notes after them.", "values": {"net_doping_per_cm3": [1e+18, 1e+19, 1e+20, 1e+21], "seebeck_coefficient_microvolt_per_K": {"300 K": [-21, 18, 82, 43], "600 K": [-18, -7, 67, 62], "900 K": [-34, -29, 24, null]}, "seebeck_coefficient_with_scattering_by_density_of_states_microvolt_per_K": {"300 K": [1, 13, 32, -27], "600 K": [-9, -4, 33, -33], "900 K": [-11, -9, 10, -22]}, "seebeck_coefficient_by_axis_microvolt_per_K": {"a": {"300 K": [-24, 15, 82, 39], "600 K": [-23, -11, 67, 58], "900 K": [-37, -31, 22, 82]}, "c": {"300 K": [4, 43, 83, 62], "600 K": [null, null, 73, null], "900 K": [null, null, null, null]}}, "conductivity_over_relaxation_time_1e18_per_ohm_m_s": {"300 K": [3.0, 3.0, 8.0, 30], "600 K": [6.8, 6.8, 8.5, 29], "900 K": [11, 11, 11, 29]}, "conductivity_over_relaxation_time_by_axis_1e18_per_ohm_m_s": {"a": {"300 K": [4.0, 4.0, 10, 38], "600 K": [9.1, 9.1, 11, 38], "900 K": [14, 14, 15, 37]}, "c": {"300 K": [1.0, 1.1, 3.5, 14], "600 K": [2.3, 2.3, 3.1, null], "900 K": [null, null, null, null]}}, "undoped_seebeck_coefficient_microvolt_per_K": {"300 K": -25, "600 K": -19, "900 K": -35}, "undoped_seebeck_coefficient_with_scattering_by_density_of_states_microvolt_per_K": {"300 K": 0, "600 K": -9, "900 K": -12}, "undoped_seebeck_coefficient_by_axis_microvolt_per_K": {"a": {"300 K": -28, "600 K": -24, "900 K": -38}, "c": {"300 K": -1, "600 K": null, "900 K": null}}, "undoped_conductivity_over_relaxation_time_1e18_per_ohm_m_s": {"300 K": 3.0, "600 K": 6.9, "900 K": 11}, "undoped_conductivity_over_relaxation_time_by_axis_1e18_per_ohm_m_s": {"a": {"300 K": 4.0, "600 K": 9.2, "900 K": 14}, "c": {"300 K": 1.0, "600 K": 2.3, "900 K": null}}, "undoped_carriers_of_each_sign_per_cm3": {"300 K": 1.6e+19, "600 K": 4.9e+19, "900 K": 9.6e+19}, "fermi_level_below_the_valence_band_top_eV": {"300 K": [0.0, 0.01, 0.09, 0.39], "600 K": [0.01, 0.01, 0.07, 0.37], "900 K": [0.01, 0.02, 0.06, 0.34]}, "conductivity_mass_in_electron_masses": {"300 K": [0.34, 0.34, 0.36, 0.94], "600 K": [0.41, 0.41, 0.45, 0.96], "900 K": [0.53, 0.53, 0.56, 0.98]}, "seebeck_mass_in_electron_masses": {"300 K": [0.78, 0.77, 0.67, 1.4], "600 K": [0.65, 0.64, 0.6, 1.1], "900 K": [0.63, 0.63, 0.62, null]}, "highest_power_factor_over_relaxation_time_1e10_W_per_m_K2_s": {"300 K": null, "600 K": null, "900 K": null}, "doping_at_that_power_factor_per_cm3": {"300 K": null, "600 K": null, "900 K": null}, "seebeck_coefficient_at_that_power_factor_microvolt_per_K": {"300 K": null, "600 K": null, "900 K": null}, "overlap_of_these_bands_eV": 0.01}, "structure": {"cell": {"a": 4.025, "c": 98.852}, "sites": [["As", "6c", 0, 0, 0.1202], ["As", "6c", 0, 0, 0.1729], ["As", "6c", 0, 0, 0.3521], ["As", "6c", 0, 0, 0.4159], ["Te", "3a", 0, 0, 0], ["Te", "6c", 0, 0, 0.0664], ["Te", "6c", 0, 0, 0.232], ["Te", "6c", 0, 0, 0.2984], ["Te", "6c", 0, 0, 0.4697]], "relaxed_in": "r²SCAN+rVV10", "starting_structure": "a guess, made by putting other elements into another crystal's structure, and relaxing or resizing it with learned potentials"}, "ground_state": {"method": "r²SCAN+rVV10", "program": "dft", "energy_above_hull_meV_per_atom": 31, "magnetic_order": "none"}, "notes_on_the_results": {"notes": ["The undoped crystal's own electrons and holes change the coefficient by 10 μV/K or more up to 10¹⁹ per cm³ at 300 K, up to 10²⁰ at 600 K and up to 10²⁰ at 900 K, and the second set's often at heavier doping and lower temperature too. Those values, of which some even have their sign reversed, hang on the overlap, and on giving electrons and holes the same relaxation time. r²SCAN can close a real gap. HSE06 gives these bands no gap.", "The bands have an overlap of 0.01 eV, against an overlap of 0.26 eV without spin–orbit coupling. A narrow gap or an overlap can change much with the method, and these results with it.", "The sums count the calculated bands' states within 1.2 eV of the band edges, with BoltzTraP2's limit on the Fermi function's argument (fd._FD_XMAX) set to 60. For the second set, our script finds the mean squared velocity at each energy in bins of 0.005 meV, on up to eight randomly shifted k-meshes.", "BoltzTraP2 interpolated the bands from 1,435 k-points that symmetry leaves distinct, and misses further points near the edges by about 3 meV. The crystal's lattice planes lie up to 33.0 Å apart, so each k-point near a band edge was put on a line of 16 across the zone, at right angles to those planes. As a check, the sums were repeated with lines of half as many, and with a Fourier series that is smoother from one line to the next, and on a coarser mesh of the interpolated bands, each time with other random shifts. That changes the given tables of Seebeck coefficients and conductivities by 5% or less, with a coefficient's size taken as at least 86 μV/K and at most 500. Any that it changes by over 5%, or doesn't give, is null, as is an axis's coefficient wherever its conductivity is. So is any mass or power factor that rests on one, or itself changes by over 10%, or whose best doping isn't settled.", "If the real crystal has a gap, even HSE06 may leave it too narrow or closed, since the structure was relaxed without one, which can move the bonds that set it.", "The undoped values hang on the overlap, and the coefficient above all on the assumption that electrons and holes have the same relaxation time.", "The remaining notes are on the crystal's structure and ground state.", "Learned potentials relaxed some other structures of this formula and put them higher, and DFT didn't calculate them, so one may still be lower."]}, "run_times": {"this_property": ["r²SCAN single point (17 atoms, 49 k-points): 14 s on 4 vCPUs (AMD EPYC).", "r²SCAN single point (17 atoms, 256 k-points): 14 s on 16 vCPUs (AMD EPYC).", "r²SCAN single point with band energies, 3 runs (17 atoms, 100 k-points): from 8 s (bands at 11 k-points) to 18 s (bands at 60 k-points) on 16 vCPUs (AMD EPYC), summing to 37 s.", "r²SCAN+SOC single point with band energies, 4 runs (17 atoms, 100 k-points): from 47 s (bands at 14 k-points) to 1.9 min (bands at 142 k-points) on 16 vCPUs (AMD EPYC), summing to 5.8 min.", "r²SCAN+SOC single point with band energies, 8 runs (17 atoms, 100 k-points, bands at 142 k-points): 95 s to 4.4 min each on 16 vCPUs (Intel Xeon), summing to 21 min.", "BoltzTraP2, band interpolation and Boltzmann transport, 2 runs (17 atoms, 19 bands, 1,435 irreducible k-points): 2.8 to 3.3 min each on 16 vCPUs (AMD EPYC).", "BoltzTraP2, band interpolation and Boltzmann transport, 2 runs (17 atoms, 19 bands): 21 s (723 irreducible k-points) and 2.3 min (1,435 irreducible k-points) on 4 vCPUs (Intel Xeon).", "Together these used 9.2 vCPU-hours."]}}